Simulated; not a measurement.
{"formula": "Fe2RhPt6", "space_group": "C2/m", "property": "orbital make-up of the electronic states", "method": {"name": "r²SCAN, with Löwdin's projections of the states", "program": "our DFT code", "known_error": "In our tests on 61 crystals, our DFT code and VASP agreed within 0.05 eV on a centre and 1 point on a share nine times in ten, but another choice of orbitals often changes a share by 10 to 60% of itself, and typically moves a centre by 0.1 eV, or by 0.3 for an early metal's d and 0.7 for a metal's p."}, "notes": ["Our DFT code projects the states on free atoms' orbitals, made orthogonal by Löwdin's method, and our own script averages over energy, so counts and shares are approximate.", "A shell's centre is the mean energy of the middle 80% of its filled states, over all its element's atoms, and its marks are the means around their 10% and 90% points. Its count includes its share of the bonds, so a formally empty shell has one too.", "Energies are from the Fermi level, and states are counted down to −12 eV. A shell may have gaps between its marks, so its centre is a mean and needn't be a level. Weight in a distant band can pull a mark far out, and the centre too.", "Densities of states are of both spins, and are converged to about 5%, except beside narrow peaks and in dips. Those at the Fermi level are averaged over about 0.1 eV, so beside a steep edge they take in its tail.", "The rest of the states lies in shells that aren't named, such as most elements' outer s, or in no orbital, as between the atoms. Most metals' empty p shells aren't projected on, so their neighbours' counts and shares take in part of that weight.", "These states are calculated without spin–orbit coupling, which would split Pt 5d.", "The remaining notes are on the crystal's structure and ground state.", "r²SCAN puts the magnetic metals Cr, Fe and Co too low in energy beside many of their compounds, so one that has been made can seem unstable, most of all where that element is among its competing phases.", "r²SCAN can give a metal moments that are too large, or that the real one lacks, and can choose the wrong order."], "structure": {"cell": {"a": 8.729, "b": 3.884, "c": 8.224, "beta": 109.68}, "sites": [["Fe", "4i", 0.3375, 0, 0.4395], ["Rh", "2a", 0, 0, 0], ["Pt", "4i", 0.013, 0, 0.3427], ["Pt", "4i", 0.322, 0, 0.7614], ["Pt", "4i", 0.3351, 0, 0.1127]], "relaxed_in": "r²SCAN", "starting_structure": "a calculated one from the Alexandria database"}, "values": {"filled_shells": {"Fe 3d": {"electrons_per_atom": 6.4, "centre_eV": -3.71, "lower_mark_eV": -5.9, "upper_mark_eV": -1.1}, "Rh 4d": {"electrons_per_atom": 8.2, "centre_eV": -2.4, "lower_mark_eV": -5.5, "upper_mark_eV": -0.4}, "Pt 5d": {"electrons_per_atom": 9.0, "centre_eV": -3.52, "lower_mark_eV": -6.0, "upper_mark_eV": -0.9}}, "states_at_the_fermi_level_per_eV_per_atom": 0.73, "mean_states_per_eV_per_atom_in_ranges_from_the_fermi_level": {"−1.5 to 0 eV": 1.15, "−0.3 to 0 eV": 1.07, "0 to 0.3 eV": 0.62, "0 to 1.5 eV": 0.81}, "shares_at_the_fermi_level_percent": {"Pt 5d": 56, "Rh 4d": 20, "Fe 3d": 14, "the rest": 10}, "states_at_the_fermi_level_per_eV_per_atom_of_its_element": {"Fe 3d": 0.47, "Rh 4d": 1.33, "Pt 5d": 0.61}}, "ground_state": {"method": "r²SCAN", "program": "our DFT code", "energy_above_hull_meV_per_atom": 64, "magnetic_order": "ferromagnetic"}, "notes_on_the_results": {"notes": ["Within 1.5 eV of the Fermi level the density of states, per eV and atom and averaged over about 0.1 eV, is highest (1.24) at −0.50 eV. Within 1.5 eV of the Fermi level it is lowest (0.59) at +0.15 eV."]}, "run_times": {"this_property": ["Our DFT code, r²SCAN single point with density of states (9 atoms, 11×11×11 k-mesh, 19×19×19 k-mesh for the density of states, spin-polarised): 3.5 min on 16 vCPUs (AMD EPYC)."]}}